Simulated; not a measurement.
{"material": "amorphous SiO₂/largely crystalline HfO₂ with an oxide layer of 75% Ce and 25% Lu", "family": "dipole layers between amorphous silica and largely crystalline hafnia", "design": {"dopant": "Lu", "codopant": "Ce", "share": 75}, "added_cations_1e14_per_cm2": {"Ce": 5.44, "Lu": 1.81}, "method": "Learned potentials made this structure. NEP89 quenched the two films, and PET-MAD relaxed them, and then, with every mass set to 25 u, melted the middle of the stack at 5000 K, held it at 3200 K for 4.5 ps, cooled it to 1400 K in 9 ps and then to 100 K, and relaxed it. r²SCAN at 500 eV (PAW, Γ point, dipole correction) then relaxed it for up to 12 steps, towards 0.12 eV/Å. Atoms tagged 0 stayed where the potentials put them, and those tagged 2 moved as one body. The undoped stacks' and crystalline oxides' values were calculated beforehand in the DFT code, with the same PAW files. A threshold shift is the vacuum step of a blank, which is the same stack with a layer of HfO₂, less this stack's.", "check_against_measurements": "This method missed its check: for six elements, differences between mean shifts were 0.32 V off, where 0.25 was allowed and predicting no change gives 0.44. That supports a large change's direction, and not its size. The other quantities are unchecked. No measured shift was compared for Ce. No measured shift was compared for Lu.", "limits": "There is no silicon channel, gate metal or fixed charge, and the layer was put at the interface by hand. The potentials have no explicit long-range electrostatics. PET-MAD's energies favour large dipoles more than r²SCAN's do, so it probably exaggerates differences between layers. The slab's free faces can set its gap. The melt's height is fixed by an assumed volume for each oxide, which the added thickness mostly repeats.", "note": "This is one small glass. Its step scatters from glass to glass by 0.6 to 1.2 V, depending on the layer, so only the mean of many is a prediction. A state's shares are as the DFT code divides it among the atoms, and another division would give other shares.", "zero_of_the_shifts": "The blank only adds HfO₂ to HfO₂, which should shift nothing, yet its vacuum step lies 0.26 ± 0.05 V from that of the stack with no layer, for an unknown cause. So the zero of these shifts is unsure by about that much, and those from the blank were mostly more negative than the measured ones.", "threshold_shift_of_all_cells_V": {"mean": -0.427, "standard_error": 0.062, "cells": 127, "mean_from_the_stack_with_no_layer": -0.159}, "r2SCAN": {"vacuum_step_hafnia_less_silica_eV": -0.429, "slab_gap_eV": 1.201, "highest_filled_state_shares": {"O": 0.96, "Si": 0.0, "Hf": 0.04, "Ce": 0.0, "Lu": 0.0}, "lowest_empty_state_shares": {"O": 0.04, "Si": 0.0, "Hf": 0.0, "Ce": 0.96, "Lu": 0.0}, "threshold_shift_V": -0.862, "largest_force_left_eV_per_angstrom": 0.105, "dopants": {"Ce": {"effective_coordination_number": 4.91, "oxygen_bond_angstrom": 2.209, "share_of_its_oxygens_on_Si": 0.55, "share_of_its_oxygens_on_Hf": 0.48}, "Lu": {"effective_coordination_number": 5.99, "oxygen_bond_angstrom": 2.215, "share_of_its_oxygens_on_Si": 0.31, "share_of_its_oxygens_on_Hf": 0.77}}, "Si_O_Si_bridges": 40, "oxygens_on_one_Si": 16, "O_O_bonds": 0}, "structure_from_the_learned_potentials": {"cell_angstrom": [10.5, 10.5, 30.0], "elements": "O Si O Si O O O Si Si Si Si O O O O O O O Si O O O O O O O O Si Si O O O Si Si Si Si O O O O O Si O Si Si O O Si O O O Si Si Si O O Si O O O O O O O O O O Si Si O O Si O O O Hf Hf O O O O Hf Hf O O Hf O O O Hf Hf O Hf O O O O O O Hf Hf Hf O Hf Hf O O O O O O O O O Hf Hf Hf O O O O Hf Hf O O O Hf O O Hf O Hf Hf O Hf O O O O Hf O O O O Ce Ce Ce O O Ce O Lu Lu Ce O O O O O O O O O Ce O O O", "tags": "00011100100010000111001100100010110000110000111000011111110011111011111012211122112222122111112111222211121111111112222122222211112121212212222211111111111111111111111", "positions_angstrom": [[5.39, 8.342, 6.103], [2.246, 3.444, 6.187], [2.34, 6.485, 8.171], [2.833, 7.449, 12.023], [3.54, 6.012, 11.63], [3.828, 8.505, 12.752], [1.194, 2.421, 5.47], [0.856, 8.887, 6.686], [8.929, 3.971, 9.656], [4.861, 2.137, 6.802], [2.404, 6.354, 6.542], [0.125, 1.775, 7.795], [9.803, 10.17, 10.613], [1.341, 10.381, 6.248], [5.27, 7.155, 8.419], [6.27, 3.005, 6.814], [5.158, 4.375, 8.662], [3.225, 3.719, 10.25], [2.745, 4.594, 11.586], [6.494, 8.333, 12.788], [3.773, 2.955, 5.895], [7.704, 4.504, 8.698], [1.165, 0.178, 12.485], [1.122, 4.468, 15.184], [3.962, 6.274, 6.174], [1.108, 8.76, 8.283], [9.793, 6.766, 12.363], [6.443, 4.4, 7.667], [5.823, 9.786, 6.717], [7.312, 9.922, 6.128], [7.256, 0.329, 10.561], [1.628, 7.661, 5.947], [7.132, 1.9, 10.914], [0.335, 0.842, 11.208], [0.986, 2.712, 8.775], [5.941, 8.342, 9.275], [6.418, 5.698, 6.674], [5.719, 9.681, 8.346], [3.148, 3.659, 12.807], [2.328, 7.978, 10.53], [4.353, 1.982, 8.353], [0.433, 1.247, 6.291], [5.031, 0.62, 6.244], [8.786, 10.09, 6.681], [1.572, 0.608, 14.037], [5.135, 8.668, 10.617], [1.717, 7.171, 13.145], [1.553, 7.498, 9.185], [9.752, 8.802, 6.418], [9.444, 0.815, 5.829], [1.853, 4.984, 5.852], [8.24, 4.706, 15.786], [10.369, 5.898, 11.135], [5.228, 9.158, 12.184], [5.692, 4.726, 13.741], [1.137, 4.952, 11.59], [5.277, 5.209, 15.219], [5.602, 2.518, 10.577], [0.121, 3.906, 9.422], [8.699, 10.322, 8.296], [7.576, 8.426, 9.687], [8.309, 2.528, 9.99], [5.17, 0.18, 12.706], [0.234, 6.722, 9.781], [1.238, 1.607, 10.026], [2.088, 3.343, 7.786], [8.978, 5.027, 10.88], [8.381, 9.9, 9.817], [4.53, 3.14, 9.483], [10.009, 2.032, 11.921], [7.225, 2.324, 12.46], [5.295, 6.881, 6.817], [0.634, 1.751, 14.711], [7.828, 0.514, 24.526], [7.5, 9.264, 22.713], [1.939, 5.893, 19.823], [1.742, 8.933, 17.142], [2.486, 7.269, 18.517], [10.269, 0.519, 24.475], [4.971, 9.27, 22.517], [8.799, 0.112, 19.947], [0.682, 2.246, 19.967], [1.137, 4.014, 23.002], [2.577, 4.012, 24.528], [5.018, 7.518, 24.475], [8.974, 5.764, 24.102], [6.499, 0.463, 20.937], [7.828, 4.014, 24.53], [2.25, 2.264, 22.714], [5.765, 5.822, 20.055], [7.152, 1.217, 16.053], [5.302, 2.064, 19.298], [7.483, 1.819, 19.819], [8.486, 0.779, 14.698], [2.578, 0.513, 24.528], [8.931, 7.996, 20.34], [7.487, 1.362, 17.974], [0.814, 0.496, 20.895], [7.5, 2.265, 22.715], [3.722, 5.763, 24.103], [3.723, 9.262, 24.102], [6.387, 4.015, 23.003], [4.086, 4.39, 16.001], [9.278, 5.025, 20.637], [7.226, 9.202, 20.063], [2.25, 9.264, 22.713], [9.125, 3.095, 20.106], [5.037, 6.343, 18.256], [4.691, 6.725, 15.466], [10.452, 5.733, 19.303], [6.759, 5.386, 15.976], [1.045, 4.078, 20.858], [6.163, 9.929, 15.888], [7.756, 5.627, 19.503], [4.288, 3.002, 20.655], [1.136, 0.514, 23.002], [8.974, 2.264, 24.103], [10.269, 4.019, 24.472], [10.223, 2.271, 22.518], [1.19, 7.551, 20.868], [7.828, 7.514, 24.527], [1.138, 7.514, 23.0], [8.973, 9.264, 24.102], [2.578, 7.512, 24.526], [10.222, 9.273, 22.516], [10.221, 5.773, 22.516], [0.032, 9.209, 20.209], [1.776, 9.933, 15.193], [10.499, 8.658, 18.186], [3.24, 6.143, 16.972], [2.25, 5.762, 22.713], [3.896, 0.48, 18.686], [6.387, 7.514, 23.002], [2.806, 1.955, 19.866], [6.387, 0.513, 23.001], [2.26, 4.724, 17.986], [7.5, 5.763, 22.716], [10.269, 7.519, 24.472], [5.53, 1.857, 15.047], [3.723, 2.263, 24.104], [4.972, 2.27, 22.519], [5.018, 4.018, 24.475], [5.018, 0.515, 24.474], [4.971, 5.772, 22.518], [7.634, 6.626, 13.164], [4.919, 2.5, 13.16], [5.803, 8.195, 17.068], [8.78, 4.785, 14.195], [8.13, 3.102, 15.923], [9.218, 2.463, 13.812], [3.763, 8.898, 16.74], [9.122, 7.005, 18.191], [4.162, 10.444, 15.187], [0.315, 6.327, 14.524], [0.724, 2.291, 18.017], [8.644, 7.397, 14.629], [3.565, 1.202, 16.9], [6.26, 3.92, 20.864], [7.559, 8.417, 18.173], [3.801, 4.92, 20.258], [3.049, 1.303, 14.002], [9.29, 5.568, 16.625], [5.402, 9.614, 18.879], [1.965, 3.008, 16.45], [2.173, 9.99, 18.793], [1.627, 7.119, 16.13], [6.243, 7.548, 20.871]]}, "structure_after_r2SCAN": {"cell_angstrom": [10.5, 10.5, 30.0], "elements": "O Si O Si O O O Si Si Si Si O O O O O O O Si O O O O O O O O Si Si O O O Si Si Si Si O O O O O Si O Si Si O O Si O O O Si Si Si O O Si O O O O O O O O O O Si Si O O Si O O O Hf Hf O O O O Hf Hf O O Hf O O O Hf Hf O Hf O O O O O O Hf Hf Hf O Hf Hf O O O O O O O O O Hf Hf Hf O O O O Hf Hf O O O Hf O O Hf O Hf Hf O Hf O O O O Hf O O O O Ce Ce Ce O O Ce O Lu Lu Ce O O O O O O O O O Ce O O O", "tags": "00011100100010000111001100100010110000110000111000011111110011111011111012211122112222122111112111222211121111111112222122222211112121212212222211111111111111111111111", "positions_angstrom": [[5.39, 8.342, 6.103], [2.246, 3.444, 6.187], [2.34, 6.485, 8.171], [2.87, 7.427, 11.97], [3.562, 5.998, 11.523], [3.878, 8.441, 12.75], [1.194, 2.421, 5.47], [0.856, 8.887, 6.686], [8.93, 3.949, 9.642], [4.861, 2.137, 6.802], [2.404, 6.354, 6.542], [0.125, 1.775, 7.795], [9.847, 10.088, 10.566], [1.341, 10.381, 6.248], [5.27, 7.155, 8.419], [6.27, 3.005, 6.814], [5.158, 4.375, 8.662], [3.233, 3.672, 10.249], [2.77, 4.579, 11.563], [6.538, 8.268, 12.779], [3.773, 2.955, 5.895], [7.704, 4.504, 8.698], [1.237, 0.12, 12.383], [1.307, 4.34, 15.05], [3.962, 6.274, 6.174], [1.108, 8.76, 8.283], [9.824, 6.727, 12.347], [6.443, 4.4, 7.667], [5.823, 9.786, 6.717], [7.312, 9.922, 6.128], [7.284, 0.291, 10.556], [1.628, 7.661, 5.947], [7.152, 1.868, 10.88], [0.392, 0.772, 11.116], [0.986, 2.712, 8.775], [5.941, 8.342, 9.275], [6.418, 5.698, 6.674], [5.719, 9.681, 8.346], [3.217, 3.69, 12.8], [2.356, 8.004, 10.502], [4.353, 1.982, 8.353], [0.433, 1.247, 6.291], [5.031, 0.62, 6.244], [8.786, 10.09, 6.681], [1.632, 0.506, 13.943], [5.151, 8.649, 10.619], [1.754, 7.119, 13.063], [1.553, 7.498, 9.185], [9.752, 8.802, 6.418], [9.444, 0.815, 5.829], [1.853, 4.984, 5.852], [8.36, 4.532, 15.655], [10.39, 5.856, 11.122], [5.28, 9.092, 12.186], [5.848, 4.642, 13.598], [1.151, 4.9, 11.586], [5.428, 5.069, 15.093], [5.62, 2.488, 10.56], [0.121, 3.906, 9.422], [8.699, 10.322, 8.296], [7.583, 8.399, 9.664], [8.302, 2.5, 9.931], [5.209, 0.103, 12.718], [0.254, 6.701, 9.785], [1.301, 1.568, 9.965], [2.088, 3.343, 7.786], [8.99, 4.991, 10.876], [8.402, 9.862, 9.804], [4.545, 3.127, 9.481], [10.049, 1.97, 11.775], [7.273, 2.284, 12.418], [5.295, 6.881, 6.817], [0.676, 1.624, 14.622], [8.039, 0.262, 24.312], [7.711, 9.012, 22.498], [2.104, 5.654, 19.667], [1.862, 8.749, 16.971], [2.657, 7.028, 18.336], [10.48, 0.267, 24.261], [5.182, 9.019, 22.302], [9.002, -0.106, 19.763], [0.812, 2.002, 19.81], [1.349, 3.762, 22.787], [2.788, 3.761, 24.314], [5.229, 7.267, 24.26], [9.185, 5.512, 23.887], [6.7, 0.231, 20.739], [8.039, 3.762, 24.316], [2.462, 2.012, 22.499], [5.93, 5.569, 19.859], [7.269, 1.003, 15.895], [5.447, 1.779, 19.114], [7.661, 1.597, 19.636], [8.59, 0.61, 14.529], [2.789, 0.261, 24.313], [9.128, 7.763, 20.147], [7.686, 1.134, 17.792], [1.023, 0.256, 20.708], [7.711, 2.014, 22.5], [3.934, 5.512, 23.888], [3.934, 9.011, 23.887], [6.599, 3.764, 22.788], [4.275, 4.171, 15.812], [9.438, 4.804, 20.45], [7.426, 8.969, 19.909], [2.461, 9.012, 22.499], [9.293, 2.877, 19.917], [5.183, 6.124, 18.069], [4.806, 6.561, 15.324], [10.621, 5.52, 19.132], [6.902, 5.249, 15.855], [1.239, 3.83, 20.652], [6.254, 9.768, 15.714], [7.921, 5.393, 19.304], [4.452, 2.747, 20.463], [1.348, 0.262, 22.788], [9.185, 2.013, 23.889], [10.48, 3.768, 24.258], [10.434, 2.019, 22.303], [1.395, 7.319, 20.667], [8.04, 7.262, 24.313], [1.349, 7.263, 22.785], [9.184, 9.012, 23.888], [2.789, 7.261, 24.311], [10.433, 9.022, 22.302], [10.432, 5.521, 22.302], [0.237, 8.991, 20.006], [1.846, 9.797, 15.045], [10.643, 8.421, 17.975], [3.363, 5.917, 16.812], [2.461, 5.511, 22.499], [4.008, 0.245, 18.524], [6.598, 7.262, 22.787], [2.956, 1.722, 19.659], [6.598, 0.262, 22.787], [2.413, 4.472, 17.805], [7.712, 5.512, 22.501], [10.48, 7.268, 24.258], [5.627, 1.738, 14.975], [3.934, 2.011, 23.889], [5.184, 2.018, 22.305], [5.229, 3.766, 24.26], [5.23, 0.264, 24.259], [5.182, 5.521, 22.304], [7.717, 6.571, 13.17], [4.949, 2.467, 13.16], [5.899, 8.044, 16.97], [8.896, 4.662, 14.077], [8.184, 2.934, 15.754], [9.28, 2.345, 13.686], [3.883, 8.801, 16.596], [9.261, 6.793, 18.035], [4.264, 10.295, 15.017], [0.419, 6.151, 14.454], [0.846, 2.033, 17.852], [8.742, 7.255, 14.681], [3.642, 1.021, 16.762], [6.44, 3.649, 20.637], [7.708, 8.215, 18.002], [3.976, 4.664, 20.05], [3.085, 1.262, 13.957], [9.461, 5.302, 16.506], [5.538, 9.392, 18.749], [2.103, 2.779, 16.323], [2.289, 9.73, 18.662], [1.797, 6.952, 15.958], [6.428, 7.291, 20.657]]}, "run_times": ["melt and quench of 2 cells with the learned potential PET-MAD, 64 runs (167 atoms): 2,022 to 11,481 s each on 4 vCPUs (AMD EPYC, Intel Xeon).", "r²SCAN relaxation, 128 runs (167 atoms): 419 to 11,751 s each on 16 vCPUs (AMD EPYC, Intel Xeon).", "HSE06 single point, 4 runs (167 atoms): 603 to 1,278 s each on 16 vCPUs (AMD EPYC, Intel Xeon)."]}